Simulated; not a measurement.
{"formula": "CuMg3O4", "space_group": "Pm-3m", "property": "surface energy and work function", "of": {"face": "(2 1 0)", "terminations": ["half a plane of Mg2O2, with CuMgO2 at 0.94 Å beneath it as cut", "half a plane of Mg2O2, with CuMgO2 at 0.94 Å beneath it as cut"]}, "method": {"name": "r²SCAN on a slab", "program": "dft", "known_error": "In our r²SCAN tests on four faces of Fe and Ni, work functions were 0.25 to 1.0 eV too low, and Fe's mean surface energy matched measurement; other magnets' are untested."}, "notes": ["The slab was started in the crystal's magnetic order, and no other was tried at the face.", "The surface stress is rough: in our test on one face of a metal, it went from 0.8 to 1.9 N/m with the mesh and the thickness.", "The moments are sizes, for each element's outermost atoms, however deep those lie. Each is within a sphere whose radius is about 0.4 of its atom's shortest bond, so a change in that bond at the face changes the value by that alone.", "The cut leaves half of one plane on each side, and a face that ends in a whole plane can have very different values.", "The cut breaks 22.8 Mg–O (2.09 to 2.10 Å) and 7.6 Cu–O (2.09 to 2.10 Å) bonds per nm², for the two new faces together.", "The slab's two sides end in the same planes, but their atoms may lie differently, so its energy and stress are their means, and any pair of numbers has one for each.", "The slab is bare and stoichiometric. A learned potential (PET-OMat) chose its cut and starting positions, from which r²SCAN relaxed it, with its middle held. A reconstruction may have been missed, and no other thickness was tried.", "The remaining notes are on the crystal's structure and ground state.", "Without a U, r²SCAN can turn an insulating oxide or halide with moments into a metal.", "r²SCAN can give a metal moments that are too large, or that the real one lacks, and can choose the wrong order."], "caution": "The crystal's structure or ground state is in some doubt; see the notes after the results.", "values": {"mean_surface_energy_J_per_m2": 1.71, "work_function_eV": [3.46, 4.55], "mean_tensile_surface_stress_averaged_over_directions_N_per_m": 2.4, "outer_atoms_move_out_from_slab_middle_A": [{"Mg": -0.07, "O": 0.01}, {"Mg": -0.07, "O": -0.01}], "moment_within_spheres_of_topmost_atoms_μB": [{"Cu": 0.42}, {"Cu": 0.25}], "their_moment_within_spheres_in_the_crystal_μB": [{"Cu": 0.39}, {"Cu": 0.39}]}, "structure": {"cell": {"a": 4.199}, "sites": [["Cu", "1a", 0, 0, 0], ["Mg", "3c", 0, 0.5, 0.5], ["O", "1b", 0.5, 0.5, 0.5], ["O", "3d", 0.5, 0, 0]], "relaxed_in": "r²SCAN", "starting_structure": "a calculated one from the Materials Project", "slab": {"atoms": 48, "thickness_A": 11.3, "surface_cell": {"a": 4.21, "b": 9.37, "gamma": 90.0}}}, "ground_state": {"method": "r²SCAN", "program": "dft", "energy_above_hull_meV_per_atom": 30, "magnetic_order": "antiferromagnetic"}, "notes_on_the_results": {"notes": ["Another cut of this face gives 1.66 J/m², as the mean of its two sides.", "The remaining notes are on the crystal's structure and ground state.", "In its magnetic order, a distortion strains the crystal by up to 0.3%, which is averaged out in the structure that is given."]}, "run_times": {"this_property": ["The learned potential PET-OMat, first guess at the structure, which DFT may not use (16 atoms): 11 s on 4 vCPUs (Intel Xeon).", "The learned potential PET-OMat, screening and relaxations of candidate slabs, 4 runs: from 40 s (at most 96 atoms, 1 face) to 78 s (at most 153 atoms, 1 face) on 16 vCPUs (AMD EPYC), summing to 4.3 min.", "r²SCAN relaxation in a fixed cell (32 atoms, 81 k-points, spin-polarised, cell with vacuum, 4 steps): 1.7 min on 4 vCPUs (Intel Xeon 6975P-C).", "r²SCAN relaxation in a fixed cell, 3 runs (spin-polarised, cell with vacuum, 5 steps): from 62 s (64 atoms, 35 k-points) to 3.0 min (48 atoms, 36 k-points) on 16 vCPUs (AMD EPYC), summing to 6.5 min.", "r²SCAN single point, 2 runs (spin-polarised): 51 s (16 atoms, 1,352 k-points) and 4.8 min (32 atoms, 169 k-points, cell with vacuum) on 4 vCPUs (Intel Xeon).", "r²SCAN single point, 5 runs (spin-polarised): from 44 s (16 atoms, 1,404 k-points) to 3.5 min (48 atoms, 78 k-points, cell with vacuum) on 16 vCPUs (AMD EPYC), summing to 10 min.", "Together these used 6.1 vCPU-hours.", "These runs were for 4 cuts of its faces together."]}}